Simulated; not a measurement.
{"formula": "Li2CaZrCl8", "space_group": "P-1", "property": "spin–orbit splittings at the band edges", "method": {"name": "r²SCAN with spin–orbit coupling", "program": "dft", "known_error": "In our tests on 11 semiconductors with no atom heavier than tellurium, r²SCAN's split-off energies were typically 5% under the measured ones (in Carrier and Wei, arXiv:cond-mat/0403409), while its gaps are usually too narrow, and its spin splittings have had only one test against measurement (Sakano et al., arXiv:1205.3005)."}, "notes": ["The bands, and so the gap, were made self-consistent with spin–orbit coupling, with no atom moved.", "The crystal has an inversion, which with time reversal keeps every level twofold, so no band's spins are split.", "Coordinates of k are in the reciprocal axes of the conventional cell.", "The remaining notes are on the crystal's structure and ground state.", "The gap of a halide in r²SCAN+rVV10 is typically 25 to 35% too narrow, by our tests."], "values": {"r²SCAN_gap_without_the_coupling_eV": 3.5, "r²SCAN_gap_with_the_coupling_eV": 3.49, "valence_top_at": "Γ", "conduction_bottom_at": "zone-boundary point k = (0, 0.5, 0)", "valence_spin_splitting_meV": 0, "valence_spin_splitting_coefficient_α_eV_Å": 0, "conduction_spin_splitting_meV": 0, "conduction_spin_splitting_coefficient_α_eV_Å": 0}, "structure": {"cell": {"a": 6.342, "b": 6.386, "c": 7.908, "alpha": 72.54, "beta": 89.09, "gamma": 78.55}, "sites": [["Li", "2i", 0.4583, 0.3523, 0.184], ["Ca", "1a", 0, 0, 0], ["Zr", "1b", 0, 0, 0.5], ["Cl", "2i", 0.1219, 0.2246, 0.6697], ["Cl", "2i", 0.1013, 0.2531, 0.2111], ["Cl", "2i", 0.3588, 0.7615, 0.5361], ["Cl", "2i", 0.3924, 0.7404, 0.0608]], "relaxed_in": "r²SCAN+rVV10", "starting_structure": "a calculated one from the Alexandria database"}, "ground_state": {"method": "r²SCAN+rVV10", "program": "dft", "energy_above_hull_meV_per_atom": 48, "magnetic_order": "none"}, "notes_on_the_results": {"notes": ["Without the coupling, neither edge is a threefold level that lies clear of the other bands, so no split-off energy is given."]}, "run_times": {"this_property": ["r²SCAN single point (12 atoms, 36 k-points): 15 s on 4 vCPUs (Intel Xeon).", "r²SCAN single point (12 atoms, 144 k-points): 17 s on 16 vCPUs (Intel Xeon).", "r²SCAN single point with band energies, 2 runs (12 atoms, 36 k-points): 8 s (bands at 45 k-points) and 18 s (bands at 100 k-points) on 16 vCPUs (Intel Xeon).", "r²SCAN single point with band energies (12 atoms, 36 k-points, bands at 15 k-points): 15 s on 4 vCPUs (Intel Xeon).", "r²SCAN+SOC single point with band energies (12 atoms, 36 k-points, with a search for the band edges over many further k-points): 14 s on 16 vCPUs (Intel Xeon).", "Together these used 17 vCPU-minutes."]}}